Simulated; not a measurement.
{"formula": "Tl3Y2SbSe6", "space_group": "C2/m", "property": "Bader charges", "method": {"name": "r²SCAN+rVV10, with Bader's analysis of the density", "program": "our DFT code", "known_error": "In our tests on over 100 crystals, our DFT code's and VASP's mean charges of an element differed by 0.01 e in the median, and by about 0.3 e at most, in perchlorates, where our DFT code's match a calculation with all the electrons."}, "notes": ["A Bader charge is not an oxidation state: in a salt it's usually smaller, and in an alloy it also counts how the atoms share the space.", "Our own script averages the atoms' charges, and gives any maximum of the density on a bond between two like atoms of a non-metal or metalloid to those atoms.", "The values leave out spin–orbit coupling.", "The remaining notes are on the crystal's structure and ground state.", "Without spin–orbit coupling, a narrow gap in r²SCAN+rVV10 of a compound of Sb, Te, Hg or Tl can be too wide as well as too narrow.", "With spin–orbit coupling a gap in r²SCAN+rVV10 is usually too narrow, so it needn't be nearer the real one than the gap without."], "structure": {"cell": {"a": 7.192, "b": 12.465, "c": 7.997, "beta": 107.43}, "sites": [["Tl", "2a", 0, 0, 0], ["Tl", "4g", 0, 0.3321, 0], ["Y", "4h", 0, 0.1666, 0.5], ["Sb", "2d", 0, 0.5, 0.5], ["Se", "4i", 0.2354, 0, 0.7081], ["Se", "8j", 0.2358, 0.333, 0.7067]], "relaxed_in": "r²SCAN+rVV10", "starting_structure": "a calculated one from the Alexandria database"}, "values": {"mean_charges_e": {"Tl": 0.56, "Y": 1.94, "Sb": 1.07, "Se": -1.11}, "mean_basin_volumes_Å3": {"Tl": 30.4, "Y": 15.4, "Sb": 22.0, "Se": 33.0}}, "ground_state": {"method": "r²SCAN+rVV10", "program": "our DFT code", "energy_above_hull_meV_per_atom": 3, "magnetic_order": "none"}, "run_times": {"this_property": ["Our DFT code, r²SCAN+rVV10 single point with Bader charges (12 atoms, 108 k-points): 13 s on 16 vCPUs (AMD EPYC)."]}}